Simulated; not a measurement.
{"formula": "Y2Ga6Al", "space_group": "P-3m1", "property": "electric field gradients and quadrupole couplings", "method": {"name": "r²SCAN", "program": "dft", "known_error": "In our tests on 74 crystals, 83 quadrupole couplings of various elements lay typically 10% from the measured ones, and within 25% four times in five, though small ones can be far off."}, "notes": ["The gradients are for atoms at rest. Vzz is the tensor's principal value of largest size. A coupling is the size of eQVzz/h, for the isotope's tabulated quadrupole moment Q (Stone, IAEA, INDC(NDS)-0833, 2021)."], "caution": "Some of these results are doubtful; see the notes after them.", "values": {"sites": {"Y": {"Vzz_1e21_V_per_m2": 1.04, "asymmetry": 0.0}, "Ga": {"Vzz_1e21_V_per_m2": -4.76, "asymmetry": 0.95, "isotope": "69Ga", "quadrupole_coupling_size_MHz": 19.7, "highest_NQR_line_MHz": 11.2}, "Al": {"Vzz_1e21_V_per_m2": -1.24, "asymmetry": 0.0, "Vzz_axis": "along c", "isotope": "27Al", "quadrupole_coupling_size_MHz": 4.38, "highest_NQR_line_MHz": 1.31}}}, "structure": {"cell": {"a": 5.903, "c": 5.613}, "sites": [["Y", "2d", "1/3", "2/3", 0.1447], ["Ga", "6i", 0.1805, 0.8195, 0.6659], ["Al", "1a", 0, 0, 0]], "relaxed_in": "r²SCAN", "starting_structure": "a calculated one from the Alexandria database"}, "ground_state": {"method": "r²SCAN", "program": "dft", "energy_above_hull_meV_per_atom": 12, "magnetic_order": "none"}, "notes_on_the_results": {"notes": ["By Löwdin's projections, Al's p orbital along the axis of Vzz holds 0.70 electrons, and the two across it 0.69 each on average. These counts move charge from anions to cations, so they compare only between sites with like neighbours, and to about 0.03 electron. In our tests an imbalance of under 0.2 electron followed the gradient poorly.", "At Y and Ga, a coarser mesh of k-points may change the gradient by up to a quarter, or by 0.04 × 10²¹ V/m² where it is small.", "Where the asymmetry is near 1, Vzz's sign and axis say little."]}, "run_times": {"this_property": ["r²SCAN single point with electric field gradients, 2 runs (9 atoms): 9 s (1,452 k-points) and 15 s (2,880 k-points) on 16 vCPUs (AMD EPYC).", "r²SCAN single point (9 atoms, 675 k-points): 22 s on 4 vCPUs (AMD EPYC).", "Together these used 7.9 vCPU-minutes."]}}